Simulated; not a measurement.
{"material": "amorphous Nb₀.₈Hf₀.₂O₂.₀₆N₀.₂₃ on GaN", "family": "amorphous insulators on GaN and silicon carbide", "design": {"channel": "GaN", "host": "Nb", "guest": "Hf", "share": 0.2, "nitrogen": 0.1}, "what": "one periodic stack of amorphous Nb₀.₈Hf₀.₂O₂.₀₆N₀.₂₃ and GaN(0001), with two interfaces", "formula": "Ga120Hf6Nb24H18N128O69", "method": "Quenched from the melt with the learned potential PET-MAD, and partly relaxed in r²SCAN with the channel's inner planes held. The barriers use this stack's line-up, HSE06 edges for the channel, and dielectric-dependent PBE0 edges for the vibrating glass. The channel is two mirrored halves, whose backs are capped with hydrogen and face each other across a gap.", "check_against_measurements": {"summary": "Barriers for holes were compared with 18 photoemission values from three groups, mostly of simple oxides on GaN. A change of insulator within one group's values was 0.63 eV off, against 1.03 eV for predicting no change, but among the metal oxides alone it was hardly better than predicting no change. Barriers for electrons failed the same check (1.6 eV off, no better than no change), and oxynitrides, the interface's own dipole and the other properties are unchecked.", "properties": {"barrier for holes": {"bar": "missed, with an error in a change of 0.63 eV, where 0.5 was allowed and predicting no change gives 1.03", "least_change_taken_as_resolved": "0.65 eV"}}, "failed": {"barrier for electrons": "an error in a change of 1.63 eV, against a bar of 0.50 and 1.60 for predicting no change"}}, "known_limit": "Against 12 measured cases on GaN and SiC, ten of this method's conduction edges were within about 0.8 eV, as often high as low. MgO's was about 3 eV too low, and that of an oxide of Al and Ti 1.5 eV too high. So a change in the barrier for electrons between insulators was no better than predicting none.", "caveats": ["By our own rule, a cell is partly crystallised if its cations' strongest Bragg peak is over half a perfect crystal's. Glassy ones have 0.15 to 0.4 of it, and some lie between.", "The hybrid's gaps of these glasses can miss those of real films by about 2 eV either way. Silica's is 9.9 eV against a measured 8.9 (Afanas'ev and Stesmans, 2000), and MgO's barriers on GaN are 2.3 eV for holes and 0.1 for electrons, against a measured 1.2 and 2.8 (Supardan and colleagues, 2019)."], "quench_ps": 13.8, "partly_crystallised": false, "strongest_bragg_peak_of_the_cations": 0.311, "barriers_ev": {"electrons": 0.441, "holes": 0.689}, "r2scan_gap_at_one_k_point_ev": 2.36, "largest_force_left_ev_angstrom": 0.05, "structure_from_learned_potential": {"lattice_angstrom": [[9.567, 5.524, 0.0], [-9.567, 5.524, 0.0], [0.0, 0.0, 45.155]], "sites_fractional": [["Ga", 0.0063, 0.5071, 0.6221], ["Ga", 0.1698, 0.8347, 0.6229], ["Ga", 0.004, 0.0005, 0.6231], ["Ga", 0.1696, 0.3362, 0.6195], ["Ga", 0.3378, 0.6706, 0.6202], ["Ga", 0.3358, 0.168, 0.6222], ["Ga", 0.4967, 0.4989, 0.6173], ["Ga", 0.6665, 0.8342, 0.6236], ["Ga", 0.5039, 0.004, 0.6223], ["Ga", 0.6683, 0.3384, 0.6217], ["Ga", 0.8315, 0.6704, 0.6188], ["Ga", 0.838, 0.1722, 0.6207], ["N", 0.1705, 0.6714, 0.6069], ["N", 0.3363, 0.0014, 0.608], ["N", 0.1688, 0.1677, 0.6077], ["N", 0.3324, 0.503, 0.6056], ["N", 0.5046, 0.8388, 0.6074], ["N", 0.4999, 0.3311, 0.6063], ["N", 0.6632, 0.67, 0.6057], ["N", 0.8364, 0.0014, 0.6093], ["N", 0.6699, 0.172, 0.6082], ["N", 0.8373, 0.5036, 0.6078], ["N", 0.0029, 0.8344, 0.6075], ["N", 0.0033, 0.3388, 0.6065], ["Ga", 0.167, 0.6674, 0.5639], ["Ga", 0.3337, 0.9998, 0.5644], ["Ga", 0.1669, 0.1663, 0.5642], ["Ga", 0.3328, 0.5006, 0.5629], ["Ga", 0.5011, 0.8343, 0.5642], ["Ga", 0.4997, 0.3319, 0.5634], ["Ga", 0.6662, 0.668, 0.563], ["Ga", 0.8337, 0.9995, 0.5648], ["Ga", 0.6668, 0.1673, 0.5643], ["Ga", 0.8342, 0.5, 0.564], ["Ga", 0.0013, 0.834, 0.5641], ["Ga", 0.0005, 0.3345, 0.5636], ["N", 0.0, 0.5, 0.5497], ["N", 0.1667, 0.8333, 0.5497], ["N", 0.0, 0.0, 0.5497], ["N", 0.1667, 0.3333, 0.5497], ["N", 0.3333, 0.6667, 0.5497], ["N", 0.3333, 0.1667, 0.5497], ["N", 0.5, 0.5, 0.5497], ["N", 0.6667, 0.8333, 0.5497], ["N", 0.5, 0.0, 0.5497], ["N", 0.6667, 0.3333, 0.5497], ["N", 0.8333, 0.6667, 0.5497], ["N", 0.8333, 0.1667, 0.5497], ["Ga", 0.0, 0.5, 0.5063], ["Ga", 0.1667, 0.8333, 0.5063], ["Ga", 0.0, 0.0, 0.5063], ["Ga", 0.1667, 0.3333, 0.5063], ["Ga", 0.3333, 0.6667, 0.5063], ["Ga", 0.3333, 0.1667, 0.5063], ["Ga", 0.5, 0.5, 0.5063], ["Ga", 0.6667, 0.8333, 0.5063], ["Ga", 0.5, 0.0, 0.5063], ["Ga", 0.6667, 0.3333, 0.5063], ["Ga", 0.8333, 0.6667, 0.5063], ["Ga", 0.8333, 0.1667, 0.5063], ["N", 0.1667, 0.6667, 0.4922], ["N", 0.3333, 1.0, 0.4922], ["N", 0.1667, 0.1667, 0.4922], ["N", 0.3333, 0.5, 0.4922], ["N", 0.5, 0.8333, 0.4922], ["N", 0.5, 0.3333, 0.4922], ["N", 0.6667, 0.6667, 0.4922], ["N", 0.8333, 1.0, 0.4922], ["N", 0.6667, 0.1667, 0.4922], ["N", 0.8333, 0.5, 0.4922], ["N", 0.0, 0.8333, 0.4922], ["N", 1.0, 0.3333, 0.4922], ["Ga", 0.1667, 0.6667, 0.4488], ["Ga", 0.3333, 1.0, 0.4488], ["Ga", 0.1667, 0.1667, 0.4488], ["Ga", 0.3333, 0.5, 0.4488], ["Ga", 0.5, 0.8333, 0.4488], ["Ga", 0.5, 0.3333, 0.4488], ["Ga", 0.6667, 0.6667, 0.4488], ["Ga", 0.8333, 1.0, 0.4488], ["Ga", 0.6667, 0.1667, 0.4488], ["Ga", 0.8333, 0.5, 0.4488], ["Ga", 0.0, 0.8333, 0.4488], ["Ga", 1.0, 0.3333, 0.4488], ["N", 0.0, 0.5, 0.4346], ["N", 0.1667, 0.8333, 0.4346], ["N", 0.0, 0.0, 0.4346], ["N", 0.1667, 0.3333, 0.4346], ["N", 0.3333, 0.6667, 0.4346], ["N", 0.3333, 0.1667, 0.4346], ["N", 0.5, 0.5, 0.4346], ["N", 0.6667, 0.8333, 0.4346], ["N", 0.5, 0.0, 0.4346], ["N", 0.6667, 0.3333, 0.4346], ["N", 0.8333, 0.6667, 0.4346], ["N", 0.8333, 0.1667, 0.4346], ["Ga", 0.0, 0.5, 0.3913], ["Ga", 0.1667, 0.8333, 0.3913], ["Ga", 0.0, 0.0, 0.3913], ["Ga", 0.1667, 0.3333, 0.3913], ["Ga", 0.3333, 0.6667, 0.3913], ["Ga", 0.3333, 0.1667, 0.3913], ["Ga", 0.5, 0.5, 0.3913], ["Ga", 0.6667, 0.8333, 0.3913], ["Ga", 0.5, 0.0, 0.3913], ["Ga", 0.6667, 0.3333, 0.3913], ["Ga", 0.8333, 0.6667, 0.3913], ["Ga", 0.8333, 0.1667, 0.3913], ["N", 0.1667, 0.6667, 0.3771], ["N", 0.3333, 1.0, 0.3771], ["N", 0.1667, 0.1667, 0.3771], ["N", 0.3333, 0.5, 0.3771], ["N", 0.5, 0.8333, 0.3771], ["N", 0.5, 0.3333, 0.3771], ["N", 0.6667, 0.6667, 0.3771], ["N", 0.8333, 1.0, 0.3771], ["N", 0.6667, 0.1667, 0.3771], ["N", 0.8333, 0.5, 0.3771], ["N", 0.0, 0.8333, 0.3771], ["N", 1.0, 0.3333, 0.3771], ["H", 0.3333, 1.0, 0.3545], ["H", 0.1667, 0.1667, 0.3545], ["H", 0.3333, 0.5, 0.3545], ["H", 0.5, 0.8333, 0.3545], ["H", 0.6667, 0.6667, 0.3545], ["H", 0.6667, 0.1667, 0.3545], ["H", 0.8333, 0.5, 0.3545], ["H", 0.0, 0.8333, 0.3545], ["H", 1.0, 0.3333, 0.3545], ["Ga", 0.9974, 0.4997, 0.0011], ["Ga", 0.1628, 0.8327, 1.0], ["Ga", 0.9995, 0.0007, 0.0009], ["Ga", 0.161, 0.3319, 0.9996], ["Ga", 0.3306, 0.6676, 0.0002], ["Ga", 0.3296, 0.1664, 0.0006], ["Ga", 0.5017, 0.5015, 0.001], ["Ga", 0.6617, 0.83, 0.9991], ["Ga", 0.4995, 0.9962, 0.9981], ["Ga", 0.6602, 0.3296, 0.0013], ["Ga", 0.8332, 0.67, 0.9998], ["Ga", 0.8297, 0.1689, 0.0], ["N", 0.1646, 0.6673, 0.0145], ["N", 0.332, 0.9981, 0.013], ["N", 0.1629, 0.168, 0.0146], ["N", 0.3308, 0.4994, 0.0127], ["N", 0.497, 0.8301, 0.0147], ["N", 0.4962, 0.3334, 0.0155], ["N", 0.6671, 0.6681, 0.0149], ["N", 0.8297, 0.9998, 0.0125], ["N", 0.6628, 0.1639, 0.0149], ["N", 0.8296, 0.5001, 0.0133], ["N", 0.9994, 0.8343, 0.015], ["N", 0.9962, 0.3332, 0.015], ["Ga", 0.1667, 0.6671, 0.0576], ["Ga", 0.3338, 0.9997, 0.0567], ["Ga", 0.1665, 0.1672, 0.0575], ["Ga", 0.333, 0.4999, 0.0569], ["Ga", 0.5, 0.8333, 0.0574], ["Ga", 0.4995, 0.3333, 0.0579], ["Ga", 0.667, 0.6672, 0.0576], ["Ga", 0.8325, 0.9999, 0.0568], ["Ga", 0.666, 0.1658, 0.0575], ["Ga", 0.8328, 0.5002, 0.0571], ["Ga", 0.0001, 0.8332, 0.0577], ["Ga", 0.9995, 0.3331, 0.0577], ["N", 0.0, 0.5, 0.0717], ["N", 0.1667, 0.8333, 0.0717], ["N", 0.0, 0.0, 0.0717], ["N", 0.1667, 0.3333, 0.0717], ["N", 0.3333, 0.6667, 0.0717], ["N", 0.3333, 0.1667, 0.0717], ["N", 0.5, 0.5, 0.0717], ["N", 0.6667, 0.8333, 0.0717], ["N", 0.5, 0.0, 0.0717], ["N", 0.6667, 0.3333, 0.0717], ["N", 0.8333, 0.6667, 0.0717], ["N", 0.8333, 0.1667, 0.0717], ["Ga", 0.0, 0.5, 0.115], ["Ga", 0.1667, 0.8333, 0.115], ["Ga", 0.0, 0.0, 0.115], ["Ga", 0.1667, 0.3333, 0.115], ["Ga", 0.3333, 0.6667, 0.115], ["Ga", 0.3333, 0.1667, 0.115], ["Ga", 0.5, 0.5, 0.115], ["Ga", 0.6667, 0.8333, 0.115], ["Ga", 0.5, 0.0, 0.115], ["Ga", 0.6667, 0.3333, 0.115], ["Ga", 0.8333, 0.6667, 0.115], ["Ga", 0.8333, 0.1667, 0.115], ["N", 0.1667, 0.6667, 0.1292], ["N", 0.3333, 1.0, 0.1292], ["N", 0.1667, 0.1667, 0.1292], ["N", 0.3333, 0.5, 0.1292], ["N", 0.5, 0.8333, 0.1292], ["N", 0.5, 0.3333, 0.1292], ["N", 0.6667, 0.6667, 0.1292], ["N", 0.8333, 1.0, 0.1292], ["N", 0.6667, 0.1667, 0.1292], ["N", 0.8333, 0.5, 0.1292], ["N", 0.0, 0.8333, 0.1292], ["N", 1.0, 0.3333, 0.1292], ["Ga", 0.1667, 0.6667, 0.1726], ["Ga", 0.3333, 1.0, 0.1726], ["Ga", 0.1667, 0.1667, 0.1726], ["Ga", 0.3333, 0.5, 0.1726], ["Ga", 0.5, 0.8333, 0.1726], ["Ga", 0.5, 0.3333, 0.1726], ["Ga", 0.6667, 0.6667, 0.1726], ["Ga", 0.8333, 1.0, 0.1726], ["Ga", 0.6667, 0.1667, 0.1726], ["Ga", 0.8333, 0.5, 0.1726], ["Ga", 0.0, 0.8333, 0.1726], ["Ga", 1.0, 0.3333, 0.1726], ["N", 0.0, 0.5, 0.1867], ["N", 0.1667, 0.8333, 0.1867], ["N", 0.0, 0.0, 0.1867], ["N", 0.1667, 0.3333, 0.1867], ["N", 0.3333, 0.6667, 0.1867], ["N", 0.3333, 0.1667, 0.1867], ["N", 0.5, 0.5, 0.1867], ["N", 0.6667, 0.8333, 0.1867], ["N", 0.5, 0.0, 0.1867], ["N", 0.6667, 0.3333, 0.1867], ["N", 0.8333, 0.6667, 0.1867], ["N", 0.8333, 0.1667, 0.1867], ["Ga", 0.0, 0.5, 0.2301], ["Ga", 0.1667, 0.8333, 0.2301], ["Ga", 0.0, 0.0, 0.2301], ["Ga", 0.1667, 0.3333, 0.2301], ["Ga", 0.3333, 0.6667, 0.2301], ["Ga", 0.3333, 0.1667, 0.2301], ["Ga", 0.5, 0.5, 0.2301], ["Ga", 0.6667, 0.8333, 0.2301], ["Ga", 0.5, 0.0, 0.2301], ["Ga", 0.6667, 0.3333, 0.2301], ["Ga", 0.8333, 0.6667, 0.2301], ["Ga", 0.8333, 0.1667, 0.2301], ["N", 0.1667, 0.6667, 0.2442], ["N", 0.3333, 1.0, 0.2442], ["N", 0.1667, 0.1667, 0.2442], ["N", 0.3333, 0.5, 0.2442], ["N", 0.5, 0.8333, 0.2442], ["N", 0.5, 0.3333, 0.2442], ["N", 0.6667, 0.6667, 0.2442], ["N", 0.8333, 1.0, 0.2442], ["N", 0.6667, 0.1667, 0.2442], ["N", 0.8333, 0.5, 0.2442], ["N", 0.0, 0.8333, 0.2442], ["N", 1.0, 0.3333, 0.2442], ["H", 0.3333, 1.0, 0.2668], ["H", 0.1667, 0.1667, 0.2668], ["H", 0.3333, 0.5, 0.2668], ["H", 0.5, 0.8333, 0.2668], ["H", 0.6667, 0.6667, 0.2668], ["H", 0.6667, 0.1667, 0.2668], ["H", 0.8333, 0.5, 0.2668], ["H", 0.0, 0.8333, 0.2668], ["H", 1.0, 0.3333, 0.2668], ["N", 0.6773, 0.2275, 0.8556], ["Nb", 0.0208, 0.3552, 0.6823], ["N", 0.5233, 0.9817, 0.9578], ["Nb", 0.9912, 0.3221, 0.9321], ["O", 0.0779, 0.0533, 0.7834], ["O", 0.3456, 0.9562, 0.8613], ["O", 0.8705, 0.7476, 0.7968], ["Nb", 0.1828, 0.995, 0.6849], ["N", 0.1829, 0.8331, 0.6663], ["O", 0.53, 0.2173, 0.9087], ["N", 0.1515, 0.8106, 0.7805], ["O", 0.2562, 0.2096, 0.8551], ["O", 0.1992, 0.4847, 0.804], ["O", 0.5301, 0.5477, 0.7083], ["Nb", 0.3458, 0.4531, 0.6921], ["N", 0.7003, 0.0447, 0.7225], ["O", 0.0144, 0.9889, 0.9601], ["O", 0.9951, 0.2031, 0.7668], ["Nb", 0.7203, 0.3939, 0.8842], ["O", 0.4642, 0.0336, 0.7611], ["O", 0.6228, 0.2967, 0.9616], ["O", 0.3121, 0.7644, 0.9059], ["O", 0.8385, 0.8013, 0.911], ["Nb", 0.4017, 0.3928, 0.8658], ["O", 0.5307, 0.6346, 0.8014], ["O", 0.6087, 0.0513, 0.8154], ["Hf", 0.4942, 0.8245, 0.93], ["O", 0.3606, 0.3669, 0.9057], ["O", 0.2708, 0.9714, 0.7224], ["O", 0.3851, 0.5356, 0.8507], ["O", 0.0218, 0.227, 0.715], ["O", 0.3245, 0.2207, 0.763], ["O", 0.8227, 0.5878, 0.7067], ["O", 0.0783, 0.7485, 0.9053], ["O", 0.5758, 0.4147, 0.8593], ["O", 0.9148, 0.2347, 0.8194], ["O", 0.2808, 0.2947, 0.7139], ["O", 0.9611, 0.0373, 0.8464], ["Hf", 0.3871, 0.6662, 0.817], ["O", 0.0726, 0.0166, 0.7221], ["O", 0.534, 0.0148, 0.6634], ["O", 0.8422, 0.7053, 0.9594], ["O", 0.9156, 0.4613, 0.8223], ["Hf", 0.6046, 0.9566, 0.769], ["O", 0.4938, 0.8288, 0.8459], ["O", 0.6633, 0.4968, 0.9145], ["O", 0.6595, 0.3758, 0.6617], ["Nb", 0.7403, 0.2622, 0.8161], ["Nb", 0.6591, 0.524, 0.6805], ["O", 0.1277, 0.8041, 0.9584], ["Nb", 0.4924, 0.2181, 0.7617], ["Nb", 0.2093, 0.6865, 0.6851], ["O", 0.6552, 0.8465, 0.665], ["Nb", 0.0052, 0.8648, 0.9326], ["O", 0.4707, 0.4695, 0.6576], ["O", 0.6079, 0.3016, 0.7961], ["O", 0.8773, 0.5359, 0.8741], ["O", 0.7731, 0.6711, 0.6576], ["Nb", 0.0688, 0.4255, 0.8331], ["O", 0.4048, 0.8173, 0.7114], ["N", 0.0484, 0.527, 0.6645], ["Hf", 0.6888, 0.7249, 0.7758], ["O", 0.533, 0.5071, 0.9604], ["O", 0.1185, 0.3282, 0.9597], ["O", 0.5928, 0.9958, 0.8983], ["O", 0.1768, 0.3482, 0.661], ["O", 0.7541, 0.1933, 0.7723], ["N", 0.6071, 0.3116, 0.7302], ["O", 0.017, 0.51, 0.9602], ["O", 0.5513, 0.6918, 0.9086], ["O", 0.1019, 0.497, 0.9109], ["Nb", 0.99, 0.6824, 0.8001], ["O", 0.1491, 0.6896, 0.7254], ["O", 0.6339, 0.7934, 0.9588], ["O", 0.9225, 0.5378, 0.7698], ["O", 0.0342, 0.9858, 0.663], ["O", 0.877, 0.2167, 0.6609], ["Nb", 0.1832, 0.7752, 0.8688], ["O", 0.0631, 0.7731, 0.8411], ["Nb", 0.1359, 0.1653, 0.7454], ["Nb", 0.94, 0.0739, 0.8034], ["O", 0.3519, 0.6787, 0.6613], ["O", 0.2193, 0.5086, 0.7056], ["O", 0.9911, 0.1845, 0.9075], ["O", 0.4013, 0.7948, 0.7806], ["O", 0.8919, 0.3696, 0.7164], ["Nb", 0.6716, 0.6621, 0.9312], ["O", 0.3237, 0.1865, 0.9612], ["O", 0.1001, 0.0095, 0.9014], ["O", 0.6907, 0.5586, 0.7589], ["O", 0.6149, 0.8027, 0.7472], ["N", 0.7661, 0.938, 0.7929], ["Nb", 0.5759, 0.9189, 0.6909], ["O", 0.1926, 0.6294, 0.8487], ["O", 0.3176, 0.6852, 0.9583], ["O", 0.8143, 0.3173, 0.9112], ["Hf", 0.4703, 0.322, 0.9365], ["Nb", 0.2763, 0.8414, 0.7496], ["Nb", 0.1564, 0.6591, 0.9344], ["O", 0.8295, 0.2016, 0.9591], ["Nb", 0.8563, 0.2068, 0.7371], ["O", 0.1042, 0.3285, 0.8614], ["Nb", 0.0823, 0.1375, 0.8761], ["Nb", 0.5372, 0.0066, 0.8576], ["O", 0.3215, 0.1394, 0.6636], ["Nb", 0.7811, 0.4792, 0.74], ["Hf", 0.6426, 0.16, 0.9344]]}, "structure_after_r2scan": {"lattice_angstrom": [[9.567, 5.524, 0.0], [-9.567, 5.524, 0.0], [0.0, 0.0, 45.155]], "sites_fractional": [["Ga", 0.0066, 0.5052, 0.6224], ["Ga", 0.1697, 0.833, 0.6231], ["Ga", 0.0048, 0.9988, 0.6234], ["Ga", 0.1694, 0.3343, 0.6197], ["Ga", 0.3374, 0.669, 0.6201], ["Ga", 0.3359, 0.1664, 0.6222], ["Ga", 0.4961, 0.497, 0.6177], ["Ga", 0.6663, 0.833, 0.6235], ["Ga", 0.5041, 0.0025, 0.6223], ["Ga", 0.6674, 0.3361, 0.6214], ["Ga", 0.8301, 0.6681, 0.6193], ["Ga", 0.8382, 0.1708, 0.6208], ["N", 0.1704, 0.67, 0.6068], ["N", 0.3364, 1.0, 0.6079], ["N", 0.1689, 0.1661, 0.6077], ["N", 0.3322, 0.5014, 0.6056], ["N", 0.5044, 0.8375, 0.6073], ["N", 0.4996, 0.33, 0.6061], ["N", 0.6622, 0.6684, 0.6059], ["N", 0.8369, 0.0001, 0.6093], ["N", 0.6702, 0.1703, 0.608], ["N", 0.8372, 0.5023, 0.6079], ["N", 0.002, 0.8321, 0.6077], ["N", 0.0036, 0.3374, 0.6064], ["Ga", 0.1669, 0.6673, 0.564], ["Ga", 0.3338, 0.9997, 0.5645], ["Ga", 0.167, 0.1662, 0.5643], ["Ga", 0.3327, 0.5004, 0.563], ["Ga", 0.5011, 0.8343, 0.5642], ["Ga", 0.4995, 0.3318, 0.5634], ["Ga", 0.6659, 0.6678, 0.5633], ["Ga", 0.8339, 0.9995, 0.5649], ["Ga", 0.6668, 0.167, 0.5643], ["Ga", 0.8343, 0.5001, 0.5642], ["Ga", 0.0011, 0.8336, 0.5643], ["Ga", 0.0006, 0.3344, 0.5637], ["N", 0.0, 0.5, 0.5497], ["N", 0.1667, 0.8333, 0.5497], ["N", 0.0, 0.0, 0.5497], ["N", 0.1667, 0.3333, 0.5497], ["N", 0.3333, 0.6667, 0.5497], ["N", 0.3333, 0.1667, 0.5497], ["N", 0.5, 0.5, 0.5497], ["N", 0.6667, 0.8333, 0.5497], ["N", 0.5, 0.0, 0.5497], ["N", 0.6667, 0.3333, 0.5497], ["N", 0.8333, 0.6667, 0.5497], ["N", 0.8333, 0.1667, 0.5497], ["Ga", 0.0, 0.5, 0.5063], ["Ga", 0.1667, 0.8333, 0.5063], ["Ga", 0.0, 0.0, 0.5063], ["Ga", 0.1667, 0.3333, 0.5063], ["Ga", 0.3333, 0.6667, 0.5063], ["Ga", 0.3333, 0.1667, 0.5063], ["Ga", 0.5, 0.5, 0.5063], ["Ga", 0.6667, 0.8333, 0.5063], ["Ga", 0.5, 0.0, 0.5063], ["Ga", 0.6667, 0.3333, 0.5063], ["Ga", 0.8333, 0.6667, 0.5063], ["Ga", 0.8333, 0.1667, 0.5063], ["N", 0.1667, 0.6667, 0.4922], ["N", 0.3333, 1.0, 0.4922], ["N", 0.1667, 0.1667, 0.4922], ["N", 0.3333, 0.5, 0.4922], ["N", 0.5, 0.8333, 0.4922], ["N", 0.5, 0.3333, 0.4922], ["N", 0.6667, 0.6667, 0.4922], ["N", 0.8333, 1.0, 0.4922], ["N", 0.6667, 0.1667, 0.4922], ["N", 0.8333, 0.5, 0.4922], ["N", 0.0, 0.8333, 0.4922], ["N", 1.0, 0.3333, 0.4922], ["Ga", 0.1667, 0.6667, 0.4488], ["Ga", 0.3333, 1.0, 0.4488], ["Ga", 0.1667, 0.1667, 0.4488], ["Ga", 0.3333, 0.5, 0.4488], ["Ga", 0.5, 0.8333, 0.4488], ["Ga", 0.5, 0.3333, 0.4488], ["Ga", 0.6667, 0.6667, 0.4488], ["Ga", 0.8333, 1.0, 0.4488], ["Ga", 0.6667, 0.1667, 0.4488], ["Ga", 0.8333, 0.5, 0.4488], ["Ga", 0.0, 0.8333, 0.4488], ["Ga", 1.0, 0.3333, 0.4488], ["N", 0.0, 0.5, 0.4346], ["N", 0.1667, 0.8333, 0.4346], ["N", 0.0, 0.0, 0.4346], ["N", 0.1667, 0.3333, 0.4346], ["N", 0.3333, 0.6667, 0.4346], ["N", 0.3333, 0.1667, 0.4346], ["N", 0.5, 0.5, 0.4346], ["N", 0.6667, 0.8333, 0.4346], ["N", 0.5, 0.0, 0.4346], ["N", 0.6667, 0.3333, 0.4346], ["N", 0.8333, 0.6667, 0.4346], ["N", 0.8333, 0.1667, 0.4346], ["Ga", 0.0, 0.5, 0.3913], ["Ga", 0.1667, 0.8333, 0.3913], ["Ga", 0.0, 0.0, 0.3913], ["Ga", 0.1667, 0.3333, 0.3913], ["Ga", 0.3333, 0.6667, 0.3913], ["Ga", 0.3333, 0.1667, 0.3913], ["Ga", 0.5, 0.5, 0.3913], ["Ga", 0.6667, 0.8333, 0.3913], ["Ga", 0.5, 0.0, 0.3913], ["Ga", 0.6667, 0.3333, 0.3913], ["Ga", 0.8333, 0.6667, 0.3913], ["Ga", 0.8333, 0.1667, 0.3913], ["N", 0.1667, 0.6667, 0.3771], ["N", 0.3333, 1.0, 0.3771], ["N", 0.1667, 0.1667, 0.3771], ["N", 0.3333, 0.5, 0.3771], ["N", 0.5, 0.8333, 0.3771], ["N", 0.5, 0.3333, 0.3771], ["N", 0.6667, 0.6667, 0.3771], ["N", 0.8333, 1.0, 0.3771], ["N", 0.6667, 0.1667, 0.3771], ["N", 0.8333, 0.5, 0.3771], ["N", 0.0, 0.8333, 0.3771], ["N", 1.0, 0.3333, 0.3771], ["H", 0.3333, 1.0, 0.3545], ["H", 0.1667, 0.1667, 0.3545], ["H", 0.3333, 0.5, 0.3545], ["H", 0.5, 0.8333, 0.3545], ["H", 0.6667, 0.6667, 0.3545], ["H", 0.6667, 0.1667, 0.3545], ["H", 0.8333, 0.5, 0.3545], ["H", 0.0, 0.8333, 0.3545], ["H", 1.0, 0.3333, 0.3545], ["Ga", 0.9977, 0.4986, 0.0011], ["Ga", 0.1634, 0.8319, 0.0001], ["Ga", 0.0003, 0.0001, 0.0008], ["Ga", 0.1623, 0.3315, 0.9996], ["Ga", 0.3314, 0.6669, 0.0004], ["Ga", 0.3301, 0.1655, 0.0004], ["Ga", 0.5029, 0.5007, 0.0008], ["Ga", 0.6624, 0.829, 0.9992], ["Ga", 0.5002, 0.9956, 0.9978], ["Ga", 0.6611, 0.3287, 0.0014], ["Ga", 0.8341, 0.6695, 0.9998], ["Ga", 0.8311, 0.1682, 0.0001], ["N", 0.1651, 0.6663, 0.0145], ["N", 0.3326, 0.9976, 0.013], ["N", 0.1637, 0.1673, 0.0145], ["N", 0.332, 0.4989, 0.0127], ["N", 0.4981, 0.8294, 0.0145], ["N", 0.497, 0.3326, 0.0153], ["N", 0.6679, 0.6674, 0.0148], ["N", 0.8306, 0.9989, 0.0125], ["N", 0.6642, 0.1633, 0.0148], ["N", 0.8304, 0.4996, 0.0133], ["N", 0.0001, 0.8339, 0.0149], ["N", 0.9976, 0.3328, 0.0149], ["Ga", 0.1668, 0.667, 0.0576], ["Ga", 0.3339, 0.9997, 0.0567], ["Ga", 0.1665, 0.1671, 0.0575], ["Ga", 0.3332, 0.4998, 0.0569], ["Ga", 0.5001, 0.8333, 0.0573], ["Ga", 0.4996, 0.3333, 0.0578], ["Ga", 0.6671, 0.6671, 0.0575], ["Ga", 0.8326, 0.9997, 0.0568], ["Ga", 0.666, 0.1657, 0.0574], ["Ga", 0.8328, 0.5002, 0.0571], ["Ga", 0.0001, 0.8333, 0.0577], ["Ga", 0.9996, 0.333, 0.0577], ["N", 0.0, 0.5, 0.0717], ["N", 0.1667, 0.8333, 0.0717], ["N", 0.0, 0.0, 0.0717], ["N", 0.1667, 0.3333, 0.0717], ["N", 0.3333, 0.6667, 0.0717], ["N", 0.3333, 0.1667, 0.0717], ["N", 0.5, 0.5, 0.0717], ["N", 0.6667, 0.8333, 0.0717], ["N", 0.5, 0.0, 0.0717], ["N", 0.6667, 0.3333, 0.0717], ["N", 0.8333, 0.6667, 0.0717], ["N", 0.8333, 0.1667, 0.0717], ["Ga", 0.0, 0.5, 0.115], ["Ga", 0.1667, 0.8333, 0.115], ["Ga", 0.0, 0.0, 0.115], ["Ga", 0.1667, 0.3333, 0.115], ["Ga", 0.3333, 0.6667, 0.115], ["Ga", 0.3333, 0.1667, 0.115], ["Ga", 0.5, 0.5, 0.115], ["Ga", 0.6667, 0.8333, 0.115], ["Ga", 0.5, 0.0, 0.115], ["Ga", 0.6667, 0.3333, 0.115], ["Ga", 0.8333, 0.6667, 0.115], ["Ga", 0.8333, 0.1667, 0.115], ["N", 0.1667, 0.6667, 0.1292], ["N", 0.3333, 1.0, 0.1292], ["N", 0.1667, 0.1667, 0.1292], ["N", 0.3333, 0.5, 0.1292], ["N", 0.5, 0.8333, 0.1292], ["N", 0.5, 0.3333, 0.1292], ["N", 0.6667, 0.6667, 0.1292], ["N", 0.8333, 1.0, 0.1292], ["N", 0.6667, 0.1667, 0.1292], ["N", 0.8333, 0.5, 0.1292], ["N", 0.0, 0.8333, 0.1292], ["N", 1.0, 0.3333, 0.1292], ["Ga", 0.1667, 0.6667, 0.1726], ["Ga", 0.3333, 1.0, 0.1726], ["Ga", 0.1667, 0.1667, 0.1726], ["Ga", 0.3333, 0.5, 0.1726], ["Ga", 0.5, 0.8333, 0.1726], ["Ga", 0.5, 0.3333, 0.1726], ["Ga", 0.6667, 0.6667, 0.1726], ["Ga", 0.8333, 1.0, 0.1726], ["Ga", 0.6667, 0.1667, 0.1726], ["Ga", 0.8333, 0.5, 0.1726], ["Ga", 0.0, 0.8333, 0.1726], ["Ga", 1.0, 0.3333, 0.1726], ["N", 0.0, 0.5, 0.1867], ["N", 0.1667, 0.8333, 0.1867], ["N", 0.0, 0.0, 0.1867], ["N", 0.1667, 0.3333, 0.1867], ["N", 0.3333, 0.6667, 0.1867], ["N", 0.3333, 0.1667, 0.1867], ["N", 0.5, 0.5, 0.1867], ["N", 0.6667, 0.8333, 0.1867], ["N", 0.5, 0.0, 0.1867], ["N", 0.6667, 0.3333, 0.1867], ["N", 0.8333, 0.6667, 0.1867], ["N", 0.8333, 0.1667, 0.1867], ["Ga", 0.0, 0.5, 0.2301], ["Ga", 0.1667, 0.8333, 0.2301], ["Ga", 0.0, 0.0, 0.2301], ["Ga", 0.1667, 0.3333, 0.2301], ["Ga", 0.3333, 0.6667, 0.2301], ["Ga", 0.3333, 0.1667, 0.2301], ["Ga", 0.5, 0.5, 0.2301], ["Ga", 0.6667, 0.8333, 0.2301], ["Ga", 0.5, 0.0, 0.2301], ["Ga", 0.6667, 0.3333, 0.2301], ["Ga", 0.8333, 0.6667, 0.2301], ["Ga", 0.8333, 0.1667, 0.2301], ["N", 0.1667, 0.6667, 0.2442], ["N", 0.3333, 1.0, 0.2442], ["N", 0.1667, 0.1667, 0.2442], ["N", 0.3333, 0.5, 0.2442], ["N", 0.5, 0.8333, 0.2442], ["N", 0.5, 0.3333, 0.2442], ["N", 0.6667, 0.6667, 0.2442], ["N", 0.8333, 1.0, 0.2442], ["N", 0.6667, 0.1667, 0.2442], ["N", 0.8333, 0.5, 0.2442], ["N", 0.0, 0.8333, 0.2442], ["N", 1.0, 0.3333, 0.2442], ["H", 0.3333, 1.0, 0.2668], ["H", 0.1667, 0.1667, 0.2668], ["H", 0.3333, 0.5, 0.2668], ["H", 0.5, 0.8333, 0.2668], ["H", 0.6667, 0.6667, 0.2668], ["H", 0.6667, 0.1667, 0.2668], ["H", 0.8333, 0.5, 0.2668], ["H", 0.0, 0.8333, 0.2668], ["H", 1.0, 0.3333, 0.2668], ["N", 0.6809, 0.223, 0.8556], ["Nb", 0.0193, 0.3514, 0.6829], ["N", 0.5224, 0.9778, 0.9574], ["Nb", 0.9954, 0.3191, 0.9322], ["O", 0.0769, 0.0445, 0.7831], ["O", 0.3484, 0.9513, 0.8617], ["O", 0.8703, 0.7367, 0.7982], ["Nb", 0.1866, 0.9928, 0.6854], ["N", 0.1853, 0.8293, 0.666], ["O", 0.5346, 0.2151, 0.9088], ["N", 0.1496, 0.7995, 0.7803], ["O", 0.2614, 0.2018, 0.8548], ["O", 0.202, 0.4825, 0.8041], ["O", 0.5275, 0.5402, 0.7079], ["Nb", 0.3431, 0.4437, 0.692], ["N", 0.7029, 0.0422, 0.7224], ["O", 0.0138, 0.9868, 0.96], ["O", 0.0001, 0.201, 0.7673], ["Nb", 0.7245, 0.3913, 0.8852], ["O", 0.4652, 0.0281, 0.7605], ["O", 0.6277, 0.2956, 0.9615], ["O", 0.3122, 0.7585, 0.9059], ["O", 0.8419, 0.7997, 0.9109], ["Nb", 0.4062, 0.3867, 0.8655], ["O", 0.5324, 0.6309, 0.8008], ["O", 0.6116, 0.0501, 0.8156], ["Hf", 0.4941, 0.8194, 0.9301], ["O", 0.3658, 0.3637, 0.9054], ["O", 0.2702, 0.9639, 0.7223], ["O", 0.3926, 0.5314, 0.8502], ["O", 0.0208, 0.2208, 0.7149], ["O", 0.3251, 0.2176, 0.763], ["O", 0.8233, 0.5728, 0.7053], ["O", 0.0779, 0.7419, 0.9057], ["O", 0.5791, 0.4078, 0.859], ["O", 0.9191, 0.2317, 0.8199], ["O", 0.2782, 0.2824, 0.7127], ["O", 0.9661, 0.0327, 0.847], ["Hf", 0.3913, 0.6618, 0.8178], ["O", 0.0701, 0.0097, 0.722], ["O", 0.5352, 0.0134, 0.6632], ["O", 0.8447, 0.7018, 0.9593], ["O", 0.9229, 0.4599, 0.8218], ["Hf", 0.6061, 0.9526, 0.7698], ["O", 0.4995, 0.8276, 0.8458], ["O", 0.6685, 0.4966, 0.9142], ["O", 0.6542, 0.3673, 0.6612], ["Nb", 0.7438, 0.258, 0.8162], ["Nb", 0.657, 0.5146, 0.6811], ["O", 0.1307, 0.8025, 0.9586], ["Nb", 0.4916, 0.2124, 0.7623], ["Nb", 0.2104, 0.6836, 0.6853], ["O", 0.6547, 0.8441, 0.6647], ["Nb", 0.0079, 0.8628, 0.9329], ["O", 0.4653, 0.4584, 0.6576], ["O", 0.6137, 0.3009, 0.7955], ["O", 0.8818, 0.5281, 0.8734], ["O", 0.7669, 0.6619, 0.6576], ["Nb", 0.0749, 0.4239, 0.8338], ["O", 0.4072, 0.813, 0.7106], ["N", 0.0489, 0.5228, 0.6644], ["Hf", 0.6937, 0.7237, 0.7764], ["O", 0.5356, 0.5045, 0.9603], ["O", 0.1246, 0.3297, 0.9595], ["O", 0.5959, 0.9914, 0.8988], ["O", 0.1741, 0.3424, 0.6609], ["O", 0.756, 0.1888, 0.7726], ["N", 0.6039, 0.3072, 0.7305], ["O", 0.0158, 0.5071, 0.9601], ["O", 0.5551, 0.6902, 0.9082], ["O", 0.1034, 0.4937, 0.9108], ["Nb", 0.9893, 0.6717, 0.8012], ["O", 0.153, 0.6818, 0.7258], ["O", 0.6357, 0.7909, 0.9587], ["O", 0.9217, 0.5322, 0.7697], ["O", 0.0382, 0.9815, 0.6628], ["O", 0.8772, 0.2147, 0.6607], ["Nb", 0.1864, 0.7714, 0.8696], ["O", 0.0687, 0.7686, 0.8414], ["Nb", 0.1355, 0.1584, 0.7454], ["Nb", 0.9442, 0.0706, 0.8041], ["O", 0.3494, 0.6735, 0.6609], ["O", 0.217, 0.4997, 0.7055], ["O", 0.9984, 0.1849, 0.9071], ["O", 0.4026, 0.7908, 0.781], ["O", 0.892, 0.3638, 0.7168], ["Nb", 0.6747, 0.6615, 0.9314], ["O", 0.3266, 0.1828, 0.9608], ["O", 0.106, 0.0047, 0.9017], ["O", 0.6986, 0.5646, 0.7567], ["O", 0.6168, 0.8001, 0.7482], ["N", 0.7711, 0.9369, 0.7932], ["Nb", 0.5782, 0.9187, 0.6908], ["O", 0.198, 0.6258, 0.8493], ["O", 0.3184, 0.6809, 0.9584], ["O", 0.8182, 0.3123, 0.911], ["Hf", 0.4744, 0.3196, 0.9367], ["Nb", 0.2781, 0.8344, 0.7504], ["Nb", 0.1564, 0.6552, 0.935], ["O", 0.8331, 0.1977, 0.959], ["Nb", 0.8587, 0.2021, 0.7377], ["O", 0.1153, 0.3236, 0.8605], ["Nb", 0.0894, 0.1334, 0.8763], ["Nb", 0.5403, 0.0034, 0.8584], ["O", 0.3239, 0.1344, 0.6632], ["Nb", 0.7811, 0.4725, 0.74], ["Hf", 0.6461, 0.1566, 0.9348]]}, "definitions": "The barrier for holes is the channel's valence edge less the insulator's, and that for electrons is the insulator's conduction edge less the channel's. By our own rule, the glass's valence edge passes over one filled level for every 20 anions, which in oxides usually puts it 0.2 to 0.7 eV under the highest, and with nitrogen can put it further. Its conduction edge passes over up to as many empty levels that are spread over fewer than ten atoms.", "run_times": ["r²SCAN and HSE06 on the channel's crystal (4 atoms): 11 s on 16 vCPUs (Intel Xeon).", "melt, quench and vibrations of the glass with PET-MAD, 6 runs (99 atoms): 2,273 to 2,550 s each on 4 vCPUs (AMD EPYC).", "r²SCAN relaxation of the glass in the DFT code, 6 runs (99 atoms): 196 to 606 s each on 16 vCPUs (AMD EPYC, Intel Xeon).", "levels of the glass in the DFT code, once with HSE06 and twice with dielectric-dependent PBE0, 6 runs (99 atoms): 346 to 867 s each on 16 vCPUs (AMD EPYC, Intel Xeon).", "melt and quench of the insulator on the channel with PET-MAD, 10 runs (275 atoms): 604 to 2,128 s each on 16 vCPUs (AMD EPYC, Intel Xeon).", "r²SCAN relaxation of the stack in the DFT code, 10 runs (365 atoms): 422 to 1,528 s each on 16 vCPUs (AMD EPYC, Intel Xeon)."]}